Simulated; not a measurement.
{"formula": "Sr12Bi4PN3", "space_group": "Im-3m", "property": "refractive index and optical absorption", "method": {"name": "r²SCAN+rVV10 by independent particles, moved to HSE06's gap, without excitons, local fields, phonons or spin–orbit coupling", "program": "dft", "known_error": "In our test on PbTe, whose gap spin–orbit coupling nearly closes, this method falsely made it a solar cell of 28% efficiency."}, "notes": ["If p, d or f levels of Bi form a band edge, spin–orbit coupling mixes them, which can brighten a weak or forbidden transition, though not one that parity forbids.", "The onsets share the error of HSE06's gap. In our tests on 56 compounds of Tl, Pb or Bi, HSE06 without spin–orbit coupling missed the measured gap by 0.5 eV on average, and was usually too wide.", "The remaining notes are on the crystal's structure and ground state.", "The ground state's two gaps alone don't show whether spin–orbit coupling has inverted the bands.", "Without spin–orbit coupling, the gap in r²SCAN+rVV10 of a compound of Pb, Bi or Po can be far wider than the real one, as it is in PbTe and Bi₂Te₃.", "With spin–orbit coupling a gap in r²SCAN+rVV10 is usually too narrow, unless the bands are inverted, so it needn't be nearer the real one than the gap without."], "caution": "Some of these results are doubtful; see the notes after them.", "values": {"refractive_index_at_long_wavelengths": 3.1, "electronic_permittivity": 9.6, "refractive_index_at_589_nm": 3.56, "abbe_number": null, "onset_of_direct_absorption_at_1_per_μm_eV": 0.83, "onset_above_band_gap_eV": 0.05, "onset_of_direct_absorption_at_10_per_μm_eV": 1.85, "direct_absorption_at_589_nm_per_μm": 19, "efficiency_of_an_ideal_solar_cell_0.5_μm_thick_by_direct_absorption_percent": 24.6}, "structure": {"cell": {"a": 10.656}, "sites": [["Sr", "12d", 0.25, 0, 0.5], ["Sr", "12e", 0.2653, 0, 0], ["Bi", "8c", 0.25, 0.25, 0.25], ["P", "2a", 0, 0, 0], ["N", "6b", 0, 0.5, 0.5]], "relaxed_in": "r²SCAN+rVV10", "starting_structure": "a calculated one from the Alexandria database"}, "ground_state": {"method": "r²SCAN+rVV10", "program": "dft", "energy_above_hull_meV_per_atom": 39, "magnetic_order": "none"}, "notes_on_the_results": {"notes": ["Spin–orbit coupling takes much of HSE06's gap, so this spectrum, which lacks it, may be far from the real one.", "Every transition is moved up by 0.20 eV, which makes the least direct gap 0.78 eV, as in HSE06. That is also its band gap.", "The transition across r²SCAN+rVV10's least direct gap, at Γ, is weak: its Kane energy 2|p|²/m is 0.86 eV, as a mean over polarisations. Several states lie at each end, and the Kane energy is summed over those at one end. The first transition at that point whose mean Kane energy is 1 eV or more lies 0.08 eV higher.", "Up to 8 eV, the mean ε₂, smoothed, has peaks of 15 at 4.2 eV, 9.4 at 4.8 eV and 3.6 at 6.1 eV.", "Light of 589 nm lies above the direct gap, so the index there is the real part of a complex one, which we haven't tested and which can change fast with the wavelength. The index doesn't rise from 656 nm to 486, where it is 3.62 and 3.33, so it has no Abbe number.", "Sunlight (AM1.5G) offers 55.5 mA/cm² above the band gap of 0.78 eV, of which a film 500 nm thick on a mirror, with no reflection at its front, absorbs 53.2. With only the radiative loss of a perfect absorber with that gap, a film's efficiency would be 24.6%.", "Spin–orbit coupling, which is left out, narrows the band gap by 0.32 eV, and may move the onsets by as much. A solar cell's efficiency could be far from this one.", "Spin–orbit coupling may invert these bands, which would make this spectrum's edge false."]}, "run_times": {"this_property": ["HSE06 single point (20 atoms, 3×3×3 k-mesh): 66 s on 16 vCPUs (Intel Xeon).", "r²SCAN+rVV10 single point with independent-particle optics, 2 runs (20 atoms, 4×4×4 k-mesh): 70 s (1 k-point for the optics, 92 empty bands) and 10 min (166 empty bands) on 4 vCPUs (Intel Xeon).", "Together these used 64 vCPU-minutes."]}}